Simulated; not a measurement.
{"formula": "P4O6", "space_group": "P2_1/m", "property": "band gap", "method": {"name": "HSE06, without phonons or spin–orbit coupling, but for the values that name the coupling", "program": "dft", "known_error": "In our tests on crystals of molecules or rare-gas atoms, HSE06's gap was 2 to 4.6 eV narrower than our G₀W₀'s and 3.8 narrower than one measured band gap, though 0.3 above one edge of absorption."}, "notes": ["Coordinates of k are in the reciprocal axes of the conventional cell.", "The remaining notes are on the crystal's structure and ground state.", "A real form can lie above another if it is made at high pressure or temperature. DFT can also misrank two forms, as r²SCAN puts rutile above anatase, and hcp Co above bcc."], "values": {"band_gap_eV": 4.82, "gap_type": "indirect", "valence_top_at": "zone-boundary point k = (0.5, 0, 0)", "conduction_bottom_at": "zone-boundary point k = (0, 0, 0.5)", "least_direct_gap_eV": 4.88, "least_direct_gap_at": "zone-boundary point k = (0, 0, 0.5)", "band_gap_with_spin_orbit_eV": 4.82}, "structure": {"cell": {"a": 6.221, "b": 7.692, "c": 6.603, "beta": 109.76}, "sites": [["P", "2e", 0.1613, 0.25, 0.3684], ["P", "2e", 0.7595, 0.25, 0.5141], ["P", "4f", 0.2568, 0.5586, 0.8789], ["O", "2e", 0.0383, 0.25, 0.5537], ["O", "2e", 0.6697, 0.25, 0.0091], ["O", "4f", 0.0241, 0.0858, 0.2193], ["O", "4f", 0.3179, 0.5856, 0.6568]], "relaxed_in": "r²SCAN+rVV10", "starting_structure": "a measured one from the Crystallography Open Database"}, "ground_state": {"method": "r²SCAN+rVV10", "program": "dft", "energy_above_hull_meV_per_atom": 191, "band_gap_eV": 3.88, "magnetic_order": "none"}, "notes_on_the_results": {"notes": ["Spin–orbit coupling doesn't change the gap in r²SCAN on this structure, and so is taken not to change HSE06's.", "The remaining notes are on the crystal's structure and ground state.", "Its volume ends 10% smaller than in the measured structure from which it began. The calculation leaves out thermal and zero-point expansion.", "Another structure of this formula, one built by analogy in space group P2_1, whose strongest bonds, judged by their lengths, form layers, lies 26 meV per atom below the crystal."]}, "run_times": {"this_property": ["HSE06 single point with band energies (20 atoms, 20 k-points, bands at 7 k-points): 14 s on 16 vCPUs (AMD EPYC).", "r²SCAN single point, 2 runs (20 atoms): 13 s (36 k-points) and 22 s (144 k-points) on 4 vCPUs (Intel Xeon).", "r²SCAN single point with band energies, 3 runs (20 atoms, 36 k-points): from 16 s (bands at 43 k-points) to 20 s (bands at 99 k-points) on 4 vCPUs (Intel Xeon), summing to 55 s.", "r²SCAN+SOC single point with band energies (20 atoms, 36 k-points, with a search for the band edges over many further k-points): 13 s on 16 vCPUs (Intel Xeon).", "Together these used 13 vCPU-minutes.", "Of these, the runs added for a study of the band edges with spin–orbit coupling (methods run: r²SCAN, r²SCAN+SOC) used 9.5 vCPU-minutes.", "A calculation may also rest on runs that weren't added for it."]}}